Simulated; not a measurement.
{"formula": "LaN", "space_group": "Fm-3m", "property": "the elastic constants, and the bulk, shear and Young's moduli, in a hybrid", "method": {"name": "small strains in a hybrid, starting from the crystal as relaxed in B3LYP", "program": "dft", "run_in": "B3LYP", "as_run": ["The DFT code strained the relaxed crystal in B3LYP. Its stresses are corrected for a coarse k-mesh by runs of r²SCAN."], "in_general": "The crystal is strained slightly along each independent direction, in the hybrid that relaxed it and its own magnetic order. Each cell's atoms are relaxed on a coarse k-mesh, and r²SCAN's change of stress on a fine one corrects for that, except in a magnetic or correlated insulator, or where a strain nearly closes r²SCAN's gap. The moduli are Hill's means at 0 K. The DFT code relaxes the crystal and each strained cell's atoms, and gives the stresses. Our own scripts combine them and fit the constants."}, "notes": ["The DFT code strained the relaxed crystal in B3LYP. Its stresses are corrected for a coarse k-mesh by runs of r²SCAN."], "structure": {"cell": {"a": 5.344}, "sites": [["La", "4a", 0, 0, 0], ["N", "4b", 0.5, 0.5, 0.5]], "relaxed_in": "B3LYP", "starting_structure": "a measured one from the Crystallography Open Database"}, "values": {"bulk_modulus_in_GPa": 127, "shear_modulus_in_GPa": 72, "Young's_modulus_in_GPa": 182}, "notes_on_the_results": {"notes": ["Elastic constants in GPa (atoms relaxed under strains of about 1%): C₁₁ = 206, C₁₂ = 86.9, C₄₄ = 82.2.", "A polycrystal, by Hill's mean: bulk modulus 127 GPa, shear modulus 72.2 GPa, Young's modulus 182 GPa, Poisson's ratio 0.26.", "Held at the hybrid's lattice and not its own, and with its atoms relaxed, r²SCAN gives a bulk modulus of 120 GPa and a shear modulus of 68.4 GPa."]}, "run_times": {"this_calculation": ["r²SCAN relaxation in a fixed cell for the elastic constants (2 atoms, 22×22×22 k-mesh, 1 step): 6 s on 4 vCPUs (Intel Xeon).", "r²SCAN relaxation in a fixed cell for the elastic constants, 2 runs (2 atoms, 22×22×22 k-mesh, 1 step): 6 to 23 s each on 16 vCPUs (AMD EPYC).", "B3LYP relaxation in a fixed cell for the elastic constants, 2 runs (2 atoms, 6×6×6 k-mesh, 1 step): 9 to 13 s each on 16 vCPUs.", "r²SCAN single point for the elastic constants, 4 runs (2 atoms): from 2 s (6×6×6 k-mesh) to 15 s (22×22×22 k-mesh) on 4 vCPUs (Intel Xeon), summing to 33 s.", "Together these used 16 vCPU-minutes."]}}